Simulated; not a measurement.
{"formula": "CaSc2Te4", "space_group": "Imma", "property": "refractive index and optical absorption", "method": {"name": "r²SCAN with spin–orbit coupling, by independent particles, with the shift that would give HSE06's gap without the coupling, and without excitons, local fields or phonons", "program": "dft", "known_error": "In our tests it missed 15 measured gaps of compounds of Tl, Pb or Bi by 0.4 eV on average, mostly too low, and eight refractive indices were 4% too high."}, "notes": ["Each transition is smeared by 0.1 eV, which limits how well an onset is placed.", "The remaining notes are on the crystal's structure and ground state.", "The ground state's two gaps alone don't show whether spin–orbit coupling has inverted the bands.", "With spin–orbit coupling a gap in r²SCAN+rVV10 is usually too narrow, unless the bands are inverted, so it needn't be nearer the real one than the gap without."], "caution": "Some of these results are doubtful; see the notes after them.", "values": {"refractive_index_at_long_wavelengths": 3.0, "electronic_permittivity": 8.99, "refractive_index_at_589_nm": 3.75, "refractive_index_at_589_nm_by_polarisation": {"along a": 3.77, "along b": 3.57, "along c": 3.9}, "birefringence_at_long_wavelengths": 0.059, "birefringence_at_589_nm": 0.331, "abbe_number": null, "onset_of_direct_absorption_at_1_per_μm_eV": 1.49, "onset_above_band_gap_eV": 0.88, "onset_of_direct_absorption_at_10_per_μm_eV": 2.02, "direct_absorption_at_589_nm_per_μm": 13, "efficiency_of_an_ideal_solar_cell_0.5_μm_thick_by_direct_absorption_percent": 12.9}, "structure": {"cell": {"a": 8.496, "b": 8.587, "c": 11.879}, "sites": [["Ca", "4a", 0, 0, 0], ["Sc", "4b", 0, 0, 0.5], ["Sc", "4c", 0.25, 0.25, 0.25], ["Te", "8h", 0, 0.0107, 0.2575], ["Te", "8i", 0.2361, 0.25, 0.5008]], "relaxed_in": "r²SCAN+rVV10", "starting_structure": "a calculated one from the Alexandria database"}, "ground_state": {"method": "r²SCAN+rVV10", "program": "dft", "energy_above_hull_meV_per_atom": 27, "magnetic_order": "none"}, "notes_on_the_results": {"notes": ["Every transition is moved up by 0.39 eV, which without the coupling would make the least direct gap 0.87 eV, as in HSE06. The coupling narrows r²SCAN's least direct gap by 0.27 eV, to 0.21 eV, which the shift makes 0.60 eV. It narrows r²SCAN's band gap by 0.27 eV, and the same change turns the 0.87 eV in HSE06 into 0.60 eV.", "Direct absorption that is under 1 per μm, but can still matter in a thick piece, begins at the least direct gap of 0.60 eV.", "Some polarisation reaches 1 per μm at 0.76 eV, and at 1.61 eV all of them do, a spread of 0.85 eV. By axis, it is first reached at 1.61 eV along a, 0.76 eV along b and 1.56 eV along c. In between, the strongest absorption falls back to 0.87 per μm, at 0.86 eV.", "Up to 8 eV, the mean ε₂, smoothed by 0.1 eV, has peaks of 9.2 at 2.9 eV, 8.6 at 4.4 eV and 6.5 at 7.6 eV.", "Light of 589 nm lies above the direct gap, so the index there is the real part of a complex one, which we haven't tested and which can change fast with the wavelength. The mean index doesn't rise from 656 nm to 486, where it is 3.62 and 3.46, so it has no Abbe number.", "Sunlight (AM1.5G) offers 62.1 mA/cm² above the band gap of 0.60 eV, of which a film 500 nm thick on a mirror, with no reflection at its front, absorbs 43.2. With only the radiative loss of a perfect absorber with that gap, a film's efficiency would be 12.9%. That is as uncertain as the absorption near the edge.", "Without the coupling, by the same functional and shift, absorption would reach 1 per μm at 1.63 eV, which is 0.76 eV above its band gap of 0.87 eV; the spread between polarisations would be 0.61 eV; at 589 nm the absorption would be 9.0 per μm and the index 3.85; a film's efficiency would be 18.3%.", "The shift exceeds the unshifted direct gap with the coupling, so the strength of the absorption near the edge is uncertain.", "The onsets share the error of HSE06's gap. In our tests on 27 semiconductors to which it gave under 1 eV, HSE06 missed the measured gap by 0.2 eV on average.", "The remaining notes are on the crystal's structure and ground state.", "In r²SCAN+rVV10, a gap as narrow as this crystal's is often half the real one, or less."]}, "run_times": {"this_property": ["r²SCAN single point, 2 runs (14 atoms): 10 s (3×3×3 k-mesh) and 20 s (108 k-points) on 4 vCPUs (AMD EPYC).", "r²SCAN single point with band energies (14 atoms, 4×4×4 k-mesh, bands at 76 k-points): 18 s on 16 vCPUs (AMD EPYC).", "r²SCAN single point with band energies (14 atoms, 4×4×4 k-mesh, bands at 4 k-points): 14 s on 4 vCPUs (AMD EPYC).", "HSE06 single point with band energies (14 atoms, 48 k-points, bands at 1 k-point): 33 s on 16 vCPUs (AMD EPYC).", "r²SCAN+SOC single point with band energies (14 atoms, 48 k-points, with a search for the band edges over many further k-points): 20 s on 16 vCPUs (AMD EPYC).", "r²SCAN+SOC ground state and band symmetries (14 atoms, 4×4×4 k-mesh): 92 s on 16 vCPUs (AMD EPYC).", "r²SCAN+SOC single point with independent-particle optics (14 atoms, 5×5×5 k-mesh, 10×10×10 k-mesh for the optics, 404 bands): 9.2 min on 16 vCPUs (AMD EPYC).", "r²SCAN single point with independent-particle optics (14 atoms, 5×5×5 k-mesh, 10×10×10 k-mesh for the optics, 202 bands): 75 s on 16 vCPUs (AMD EPYC).", "r²SCAN single point with independent-particle optics (14 atoms, 72 k-points, 36-point k-mesh for the optics, 202 bands, k·p interpolation between the k-points): 88 s on 4 vCPUs (AMD EPYC).", "Together these used 3.6 vCPU-hours."]}}